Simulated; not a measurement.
{"formula": "CsTl2NpBr6", "space_group": "P2_1/c", "property": "magnetic ground state among collinear orders", "method": {"name": "r²SCAN+U (U = 1 eV on Np)", "program": "dft", "known_error": "Our tests don't give its error for the magnetic order of a compound of Np or Pu, and it can choose the wrong order, or give one to a crystal that really has none."}, "notes": ["The moments are spins alone, and a site's is that within a sphere whose radius is about 0.4 of its atom's shortest bond.", "The values with spin–orbit coupling rest on a further run, with no atom moved and the spins started along c. All the others leave it out. A small change in an actinide's spin doesn't show that the coupling matters little.", "The moments on neptunium are the spins alone, without the orbital moment, which opposes the spin and is usually as large or larger. The real moments on neptunium, and their order, may be quite different, or they may vanish.", "This is the lowest state found from six collinear starts.", "With spin–orbit coupling a gap in r²SCAN+U is usually too narrow, so it needn't be nearer the real one than the gap without."], "caution": "Some of these results are doubtful; see the notes after them.", "values": {"magnetic_order": "ferromagnetic", "kind_of_order_is_decided_in_this_method": false, "net_moment_μB_per_formula_unit": 4.0, "magnetisation_T": 0.11, "site_moments_μB": {"Np": 3.78}, "with_spin_orbit": {"sizes_of_spin_moments_μB": {"Np": 3.65}, "net_spin_moment_μB_per_formula_unit": 3.88}, "without_it_on_the_same_k_points": {"sizes_of_spin_moments_μB": {"Np": 3.78}, "net_spin_moment_μB_per_formula_unit": 4.0}}, "structure": {"cell": {"a": 7.888, "b": 9.148, "c": 13.352, "beta": 121.8}, "sites": [["Cs", "2a", 0, 0, 0], ["Tl", "4e", 0.2014, 0.0608, 0.7234], ["Np", "2d", 0.5, 0, 0.5], ["Br", "4e", 0.1528, 0.1522, 0.4695], ["Br", "4e", 0.2327, 0.748, 0.8841], ["Br", "4e", 0.4368, 0.112, 0.2786]], "relaxed_in": "r²SCAN+U (U = 1 eV on Np)", "starting_structure": "a calculated one from the Alexandria database"}, "ground_state": {"method": "r²SCAN+U", "program": "dft", "energy_above_hull_meV_per_atom": 31}, "notes_on_the_results": {"notes": ["The magnetic order is undecided, since the lowest states are too close to rank with confidence. One of them has opposed spins and no net moment, and the values are for another. The spins lie 7.9 Å or more apart and hardly couple, so they would be paramagnetic at all but the lowest temperatures.", "The electrons with a U may settle in several states, and this is the lowest that a search found in this cell. A run that starts from free atoms' orbitals, with high parallel spins, ends instead in another insulating state. That lies 2 meV per atom above the lowest state that a search of the orbitals finds, with both on a starting guess that a learned potential had relaxed and DFT hadn't."]}}